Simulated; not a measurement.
{"material": "amorphous Si₉₃La₇ oxynitride with 63% N", "family": "silicate glasses and oxynitrides", "design": {"base": "Si", "second": "La", "second_percent": 7, "third": null, "third_percent": 0, "fourth": null, "fourth_percent": 0, "nitrogen": 63}, "nominal_atomic_percent": {"La": 2.81, "N": 37.74, "O": 22.17, "Si": 37.29}, "method": "One cell of this glass, which learned potentials quenched from the melt and DFT then relaxed. One cell's values scatter about the glass's. Springs kept the hot anions from pairing. So fast a quench leaves more disorder than a real glass has, and the composition may really crystallise or unmix. VASP then calculated the cells in r²SCAN+rVV10 at one k-point, without spin. A cell counts as relaxed if no force is over 0.15 eV/Å. A learned potential proposes how the ions follow a strain or a field, and directions in which it slides are pinned. That can leave one cell's modulus a fifth too high. The moduli are Voigt's averages, an upper bound. Neighbours are counted within 1.32 times the cation's usual distance to its three nearest anions, and their means are over the cations. The mean bond length averages each kind of bond's median. The formation energy is from the elements' crystals and molecules, whose runs had their own cutoff and k-meshes, with no correction. The electrons' responses are plain r²SCAN's. The spectrum is of independent electrons on a finer mesh, with the empty bands raised by HSE06's shift. Tauc's line is fitted where α is 30,000 to 200,000 per cm, and no gap is given where it ends well below the cells' lowest transitions. The index is at 633 nm, from ε∞ in a finite field, with that spectrum's dispersion.", "check_against_measurements": {"summary": "Against measurements on dense films and bulk glasses of oxides and oxynitrides, this method's mean error, and its root-mean-square error in a change, were: density 1% low and 5% (45 cases); Young's modulus 18% low and 21% (29 cases); index 1% high and 3% (34 cases); dielectric constant κ 3% low and 37% (76 cases); Tauc gap 13% low and 23% (31 cases, and 1 with no value). Over amorphous materials of all sorts, they were 1% high and 2% for 50 bond lengths, and 1% high and 13% for 53 coordination numbers. No formation energy or thermal conductivity was compared.", "properties": {"density": {"bar": "met", "least_change_taken_as_resolved": "12%"}, "Young's modulus": {"bar": "missed, with an error in a change of 21% (23% among films), against a bar of 11% and 64% for predicting no change", "least_change_taken_as_resolved": "26%"}, "refractive index": {"bar": "missed, with an error in a change of 4.1% among films, against a bar of 3.5% and 19% for predicting no change", "least_change_taken_as_resolved": "7%"}, "dielectric constant κ": {"bar": "missed, with an error in a change of 37% (45% among films), against a bar of 15% and 90% for predicting no change", "least_change_taken_as_resolved": "57%"}, "Tauc gap": {"bar": "missed, with an error in a change of 23%, against a bar of 9% and 39% for predicting no change", "least_change_taken_as_resolved": "26%"}, "mean bond length": {"bar": "missed, with an error in a change of 2.7% among films, against a bar of 2% and 22% for predicting no change", "least_change_taken_as_resolved": "4%"}, "mean coordination number": {"bar": "missed, with an error in a change of 13% (15% among films), against a bar of 10% and 69% for predicting no change", "least_change_taken_as_resolved": "17%"}}}, "atoms_in_the_cell": {"La": 3, "N": 37, "O": 21, "Si": 36}, "density_g_per_cm3": 3.183, "youngs_modulus_gpa": 146.003, "mean_coordination": 4.205, "mean_bond_length_angstrom": 1.81, "formation_energy_ev_per_atom": -1.737, "static_dielectric_constant": 8.28, "refractive_index": 1.885, "tauc_gap_ev": 4.353, "bulk_modulus_gpa": 101.421, "shear_modulus_gpa": 57.935, "electronic_dielectric_constant": 3.47, "hse06_gap_between_levels_at_gamma_ev": 4.329, "failures": [], "structure_from_the_learned_potential": {"cubic_cell_side_angstrom": 10.609, "positions_angstrom": {"La": [[10.443, 7.69, 8.491], [3.868, 4.188, 7.042], [9.328, 1.212, 1.74]], "N": [[9.159, 10.053, 8.743], [0.84, 8.423, 6.371], [9.675, 0.029, 5.738], [3.149, 4.497, 4.686], [5.277, 3.468, 10.556], [3.471, 8.903, 0.137], [7.188, 7.877, 2.016], [2.926, 1.937, 7.31], [8.762, 8.538, 6.514], [4.913, 0.77, 0.75], [2.541, 10.444, 1.947], [6.025, 8.418, 6.764], [7.29, 0.297, 7.513], [7.452, 4.261, 3.81], [0.674, 10.235, 10.544], [7.124, 2.329, 1.774], [7.324, 5.155, 1.045], [9.668, 6.267, 2.466], [7.234, 6.933, 4.756], [1.055, 4.306, 3.273], [4.438, 10.25, 8.534], [4.972, 0.234, 5.937], [6.296, 9.199, 9.782], [0.882, 8.109, 1.583], [4.829, 6.251, 0.426], [3.616, 4.206, 1.874], [6.124, 4.836, 6.223], [9.291, 2.241, 4.017], [2.063, 6.866, 9.938], [8.166, 3.805, 8.278], [2.993, 1.875, 3.178], [0.805, 5.231, 0.685], [0.147, 5.357, 8.473], [5.358, 6.13, 3.345], [2.819, 4.314, 9.427], [7.167, 1.521, 9.816], [1.436, 7.007, 4.182]], "O": [[5.563, 8.943, 4.029], [0.971, 5.103, 6.065], [5.38, 2.116, 7.486], [4.436, 7.461, 8.642], [8.481, 7.446, 0.022], [3.632, 8.222, 5.749], [7.937, 6.398, 7.432], [6.135, 5.351, 8.901], [9.185, 4.205, 5.963], [2.244, 9.792, 4.489], [0.41, 0.536, 3.363], [2.776, 2.196, 0.433], [9.356, 3.697, 1.757], [0.32, 2.921, 7.458], [2.936, 6.73, 2.006], [9.941, 8.631, 3.916], [7.225, 2.204, 5.585], [8.078, 10.114, 0.495], [1.128, 1.631, 5.434], [0.796, 0.502, 7.965], [9.775, 1.863, 9.718]], "Si": [[1.648, 6.697, 1.0], [2.753, 3.61, 3.272], [8.262, 6.566, 1.459], [4.263, 5.79, 2.047], [10.456, 4.414, 7.052], [4.987, 9.161, 5.546], [7.435, 7.512, 6.33], [8.709, 10.176, 7.049], [1.331, 1.734, 7.06], [0.179, 7.532, 3.062], [10.331, 1.215, 4.727], [10.554, 4.771, 2.077], [3.538, 3.629, 0.18], [10.535, 0.361, 9.31], [6.341, 1.246, 6.478], [7.681, 3.847, 2.156], [3.399, 1.228, 1.577], [4.616, 10.088, 10.267], [8.362, 2.516, 9.158], [5.336, 8.751, 8.264], [6.302, 7.594, 3.468], [7.114, 4.965, 7.624], [1.821, 9.422, 0.83], [7.426, 8.645, 0.51], [5.97, 5.063, 10.49], [2.078, 8.321, 5.222], [6.415, 5.376, 4.621], [8.32, 3.243, 4.912], [2.06, 0.404, 3.458], [7.549, 10.539, 9.32], [6.1, 2.054, 0.479], [10.094, 8.954, 5.515], [1.398, 5.184, 9.615], [4.183, 0.905, 7.38], [3.728, 7.297, 10.101], [1.632, 5.307, 4.587]]}}, "structure_relaxed_by_dft": {"cubic_cell_side_angstrom": 10.598, "positions_angstrom": {"La": [[10.374, 7.642, 8.469], [3.883, 4.171, 7.067], [9.343, 1.199, 1.727]], "N": [[9.157, 10.054, 8.748], [0.843, 8.41, 6.371], [9.676, 0.035, 5.728], [3.114, 4.492, 4.726], [5.262, 3.465, 10.561], [3.447, 8.901, 0.123], [7.187, 7.867, 2.004], [2.914, 1.951, 7.343], [8.766, 8.538, 6.519], [4.916, 0.766, 0.74], [2.58, 10.41, 1.99], [6.027, 8.419, 6.745], [7.286, 0.297, 7.489], [7.438, 4.25, 3.784], [0.68, 10.3, 0.006], [7.134, 2.315, 1.754], [7.323, 5.145, 1.021], [9.654, 6.257, 2.459], [7.239, 6.93, 4.746], [1.054, 4.302, 3.277], [4.444, 10.24, 8.518], [4.947, 0.233, 5.921], [6.297, 9.195, 9.767], [0.859, 8.107, 1.576], [4.822, 6.249, 0.417], [3.606, 4.215, 1.89], [6.129, 4.825, 6.211], [9.292, 2.235, 3.992], [2.053, 6.853, 9.908], [8.242, 3.836, 8.255], [3.002, 1.883, 3.194], [0.804, 5.222, 0.686], [0.142, 5.336, 8.474], [5.355, 6.133, 3.335], [2.812, 4.294, 9.426], [7.156, 1.545, 9.771], [1.428, 6.998, 4.175]], "O": [[5.561, 8.942, 4.014], [0.886, 5.114, 6.061], [5.373, 2.112, 7.464], [4.437, 7.451, 8.633], [8.477, 7.444, 10.597], [3.632, 8.19, 5.74], [7.938, 6.396, 7.426], [6.136, 5.311, 8.879], [9.135, 4.193, 5.938], [2.25, 9.795, 4.531], [0.43, 0.53, 3.355], [2.763, 2.186, 0.472], [9.354, 3.683, 1.736], [0.286, 2.898, 7.43], [2.932, 6.745, 1.985], [9.92, 8.628, 3.91], [7.205, 2.178, 5.542], [8.07, 10.117, 0.514], [1.15, 1.619, 5.428], [0.8, 0.482, 7.964], [9.783, 1.863, 9.714]], "Si": [[1.634, 6.699, 0.986], [2.752, 3.618, 3.292], [8.255, 6.551, 1.444], [4.256, 5.797, 2.043], [10.378, 4.394, 7.067], [4.974, 9.148, 5.531], [7.441, 7.514, 6.319], [8.717, 10.183, 7.045], [1.326, 1.727, 7.062], [0.169, 7.522, 3.059], [10.332, 1.217, 4.717], [10.544, 4.763, 2.076], [3.526, 3.621, 0.201], [10.536, 0.361, 9.321], [6.325, 1.23, 6.451], [7.677, 3.836, 2.133], [3.421, 1.216, 1.603], [4.601, 10.08, 10.252], [8.374, 2.536, 9.153], [5.335, 8.741, 8.246], [6.304, 7.59, 3.462], [7.125, 4.954, 7.604], [1.824, 9.428, 0.854], [7.419, 8.644, 0.505], [5.96, 5.056, 10.476], [2.072, 8.303, 5.222], [6.418, 5.371, 4.609], [8.299, 3.227, 4.879], [2.081, 0.41, 3.487], [7.537, 10.543, 9.293], [6.104, 2.052, 0.467], [10.094, 8.948, 5.511], [1.394, 5.17, 9.612], [4.163, 0.904, 7.373], [3.717, 7.29, 10.091], [1.596, 5.298, 4.61]]}}, "run_times": ["melt and quench on the learned potential PET-MAD-S 1.6 (with VASP's single points, to correct its pressure), 6 runs (97 to 102 atoms): 6,657 to 8,002 s each on 4 vCPUs (AMD EPYC).", "r²SCAN+rVV10 relaxation in VASP, 6 runs (97 to 102 atoms): 304 to 510 s each on 16 vCPUs (AMD EPYC, Intel Xeon).", "r²SCAN response to a field in VASP, 4 runs (97 to 102 atoms): 1,018 to 2,304 s each on 16 vCPUs (AMD EPYC).", "r²SCAN+rVV10 force constants in VASP, 4 runs (97 to 102 atoms): 470 to 666 s each on 16 vCPUs (AMD EPYC, Intel Xeon).", "r²SCAN+rVV10 elastic constants in VASP, 6 runs (97 to 102 atoms): 577 to 1,621 s each on 16 vCPUs (AMD EPYC, Intel Xeon).", "HSE06 levels in VASP, 4 runs (97 to 102 atoms): 163 to 215 s each on 16 vCPUs (AMD EPYC).", "r²SCAN optical spectrum in VASP, 4 runs (97 to 102 atoms): 380 to 627 s each on 16 vCPUs (AMD EPYC, Intel Xeon)."]}